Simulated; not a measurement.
{"film": "amorphous InGaZnO₄", "defect": "an oxygen vacancy", "method": "Plane-wave PAW DFT in VASP 6.6.1, with the potentials In_d, Ga_d_GW, Zn, O and H, at 450 eV, in a periodic amorphous cell of about 72 metal atoms, made self-consistent at the one k-point (¼, ¼, ¼). Each run begins with a rough one in PBEsol, which in a charged cell gives a BRMIX warning, as it starts from neutral atoms. Every run is a single point at a structure that r²SCAN relaxed in our DFT code, in a cell that a learned potential had quenched. A defect's structure is a minimum from a search about one site. It needn't be the lowest there, nor its charge the stable one. The cell has one defect for about 100 O, and a uniform background cancels any charge. Its O are matched to the perfect film's by the least movement, which also names any vacant site, and a distance from the defect is from the nearest of that site and its H. r²SCAN and LAK are meta-GGAs, and HSE06 is a screened hybrid. A hyperfine coupling, as ESR or ENDOR sees it, is between the cell's one unpaired electron and a nucleus, with the atoms at rest, scalar relativity and no spin–orbit coupling. It has an isotropic (Fermi contact) part and a dipolar one, and its principal values include both. The core's polarisation is included for O, and left out for the metals. The nuclear g-factors are 5.586 for ¹H, −0.758 for ¹⁷O, 1.231 for ¹¹⁵In, 1.344 for ⁶⁹Ga and 0.350 for ⁶⁷Zn, from PySCF's table. An atom's spin is that within its own sphere, so the atoms' spins add up to less than one, and H's small sphere holds only about 37% of a neutral H atom's. The spread is the share of the atoms over which the spin lies, by the participation ratio of their spins' sizes. The pattern's standard deviation is that in field of all the ESR lines together, resolved splittings included, from the couplings of all the cell's In, Ga and H, taken as those isotopes, over all directions, at a g of 2 and in a much greater field. It isn't one line's width, and where one nucleus gives most of it, ESR may see separate lines. In, Ga and Zn count as bonded to O within 2.65, 2.35 and 2.5 Å, and to H within 2.45, 2.2 and 2.25, and H to O within 1.3.", "film's_making": "The film is modelled by 8 cubic, periodic and stoichiometric cells of 168 atoms, with no surface and no hydrogen of their own. A learned potential cooled each from a melt, at 10 K/ps from 1,900 to 700 K, at no pressure. r²SCAN relaxed the cells to zero pressure, though a cube keeps a shear stress of about 1 GPa, and aged them: it put a vacancy (neutral, and +2) or a proton at each O, or a hydride beside each metal atom, relaxed, undid that and relaxed again, and kept any form that was over 0.04 eV lower with no O–O or metal–metal bond. A wider search can still find lower ones. A sputtered or ALD film isn't made so, and its structure may differ.", "known_errors": "Such a form is almost never the stable one, and many sites have none. Of about 2,100, 99% lay over the mean of the two neighbouring charges in HSE06, and a neutral H atom by 1.7 to 3.2 eV. In eight small radicals in r²SCAN, each element's largest principal values were on average within 3% of those of PySCF with all electrons. In another, whose spin lies in a p orbital of O, r²SCAN's isotropic part there was 50% too large, and HSE06's 4%. At a Zn with spin in its d shell, the core's term that is left out can exceed the isotropic coupling. In six defects' cells in r²SCAN, four k-points moved the largest isotropic coupling by at most 3%, though in three the gap closed, so a larger cell, which wasn't tried, might not hold the electron so. LAK's and HSE06's values are at r²SCAN's structure, and would differ at their own. No second code has repeated a film.", "lab_check": "Against the largest principal values at ten nuclei, of interstitial Zn in ZnSe, H in CaF₂, muonium in MgO and the radicals ZnH, GaO and InO, HSE06's median miss was 5%, with eight within 30%, which passes our bars of 15% and three quarters. r²SCAN's was 5%, and LAK's 6%. But the only Ga and In among them, in GaO and InO, were 46 and 68% too small in HSE06, 30 and 44% in r²SCAN, and 10 and 12% in LAK. We found no measured coupling of a vacancy, or in a film.", "series": "Hyperfine couplings: oxygen vacancies in amorphous InGaZnO₄", "cell": {"name": "cell 8, site 126", "atoms_with_no_defect": "In24 Ga24 Zn24 O96", "side_Å": 12.92, "film's_density_g/cm³": 5.84}, "charge": "+1", "metals_about_the_vacant_site_in_the_perfect_film": "Ga2Zn", "atoms_within_4_Å_of_the_defect_or_described_below,_by_their_numbers_in_this_cell,_xyz_in_Å": "the vacant site: 0.00 0.00 0.00; Ga 43: 0.00 -1.26 -1.18; Zn 61: -1.64 0.85 -0.45; O 165: -0.62 2.41 -0.36; O 87: 1.66 -1.90 -0.61; In 13: 1.37 -1.02 2.25; Ga 37: 1.25 2.51 -0.45; O 99: -0.38 0.16 2.82; O 97: -0.13 -2.31 1.71; O 136: -2.72 -0.07 1.03; O 144: 2.20 1.35 -1.54; O 88: 0.29 -0.79 -2.89; O 127: -1.28 -2.60 -1.03; O 128: 2.85 0.09 1.30; O 100: 1.55 2.61 1.36; In 18: 3.26 -0.59 -0.71; O 113: -2.99 0.09 -1.68; In 1: -1.86 -1.37 2.64; In 3: -3.12 -1.68 -0.60; Zn 56: 1.76 0.41 -3.31; Ga 26: -1.05 -3.62 0.80; In 17: 1.96 -3.88 -1.29; In 9: -1.17 4.30 -1.09", "electrons": "one more than O²⁻, OH⁻, H⁻ and H₂ need", "spin's_spread": {"r²SCAN": 0.045, "LAK": 0.045, "HSE06": 0.038}, "atom_with_the_most_spin_in_its_sphere": {"r²SCAN": "Ga 43", "LAK": "Ga 43", "HSE06": "Ga 43"}, "nuclei,_which_are_any_H_and_the_atoms_with_the_most_spin_or_contact_density": [{"nucleus": "⁶⁹Ga of atom 43", "neighbours": "O at 1.79, 1.87 and 1.87 Å; nearest metal Zn at 2.76 Å", "from_the_defect_Å": 1.72, "in_the_perfect_film": "O at 1.79, 1.84, 1.85 and 1.86 Å; nearest metal Zn at 3.14 Å", "moved_from_there_Å": 0.21, "spin_in_s,_p_and_d": {"r²SCAN": "0.075 0.109 0.011", "LAK": "0.079 0.110 0.010", "HSE06": "0.081 0.116 0.013"}, "isotropic_coupling_MHz": {"r²SCAN": 1423, "LAK": 1493, "HSE06": 1516}, "principal_values_MHz": {"r²SCAN": [1350, 1352, 1566], "LAK": [1416, 1417, 1646], "HSE06": [1439, 1440, 1668]}}, {"nucleus": "⁶⁷Zn of atom 61", "neighbours": "O at 1.86, 1.98 and 2.05 Å; nearest metal Ga at 2.76 Å", "from_the_defect_Å": 1.9, "in_the_perfect_film": "O at 1.93, 1.99, 2.03 and 2.05 Å; nearest metal Ga at 2.82 Å", "moved_from_there_Å": 0.28, "spin_in_s,_p_and_d": {"r²SCAN": "0.027 0.042 0.023", "LAK": "0.026 0.043 0.022", "HSE06": "0.030 0.044 0.020"}, "isotropic_coupling_MHz": {"r²SCAN": 118, "LAK": 108, "HSE06": 125}, "principal_values_MHz": {"r²SCAN": [105, 112, 137], "LAK": [95, 101, 129], "HSE06": [112, 118, 144]}}, {"nucleus": "¹⁷O of atom 88", "neighbours_(and_how_many_O_each_metal_has)": "Ga at 1.79 Å (3 O), Zn at 1.94 Å (4 O), Zn at 1.95 Å (4 O)", "from_the_defect_Å": 3.01, "in_the_perfect_film": "Ga at 1.79 Å (4 O), Zn at 1.93 Å (4 O), Zn at 1.94 Å (4 O)", "moved_from_there_Å": 0.08, "spin_in_s,_p_and_d": {"r²SCAN": "0.005 0.065 0.000", "LAK": "0.005 0.068 0.000", "HSE06": "0.005 0.062 0.000"}, "isotropic_coupling_MHz": {"r²SCAN": -39.4, "LAK": -43.5, "HSE06": -39.3}, "principal_values_MHz": {"r²SCAN": [-25.9, -26.3, -65.9], "LAK": [-30.5, -31.0, -69.1], "HSE06": [-26.3, -26.6, -64.9]}}, {"nucleus": "¹⁷O of atom 127", "neighbours_(and_how_many_O_each_metal_has)": "Ga at 1.87 Å (3 O), In at 2.10 Å (5 O), Zn at 2.10 Å (5 O), Ga at 2.11 Å (5 O)", "from_the_defect_Å": 3.08, "in_the_perfect_film": "Ga at 1.86 Å (4 O), Ga at 2.09 Å (5 O), In at 2.10 Å (5 O), Zn at 2.17 Å (5 O)", "moved_from_there_Å": 0.09, "spin_in_s,_p_and_d": {"r²SCAN": "0.004 0.057 0.000", "LAK": "0.004 0.058 0.000", "HSE06": "0.005 0.056 0.000"}, "isotropic_coupling_MHz": {"r²SCAN": -35.4, "LAK": -39.1, "HSE06": -37.4}, "principal_values_MHz": {"r²SCAN": [-23.6, -23.8, -58.8], "LAK": [-27.8, -28.0, -61.4], "HSE06": [-25.6, -25.8, -60.7]}}, {"nucleus": "¹¹⁵In of atom 17", "neighbours": "O at 2.10, 2.11, 2.15, 2.20 and 2.27 Å; nearest metal Zn at 3.03 Å", "from_the_defect_Å": 4.53, "in_the_perfect_film": "O at 2.07, 2.07, 2.15, 2.18 and 2.25 Å; nearest metal Zn at 3.00 Å", "moved_from_there_Å": 0.2, "spin_in_s,_p_and_d": {"r²SCAN": "0.004 0.002 0.001", "LAK": "0.004 0.003 0.001", "HSE06": "0.004 0.002 0.001"}, "isotropic_coupling_MHz": {"r²SCAN": 125, "LAK": 105, "HSE06": 109}, "principal_values_MHz": {"r²SCAN": [122, 123, 131], "LAK": [101, 102, 111], "HSE06": [106, 106, 114]}}, {"nucleus": "¹¹⁵In of atom 9", "neighbours": "O at 2.08, 2.11, 2.20, 2.24, 2.25 and 2.41 Å; nearest metal Zn at 2.99 Å", "from_the_defect_Å": 4.59, "in_the_perfect_film": "O at 2.09, 2.10, 2.22, 2.22, 2.24 and 2.51 Å; nearest metal Ga at 2.96 Å", "moved_from_there_Å": 0.35, "spin_in_s,_p_and_d": {"r²SCAN": "0.004 0.002 0.001", "LAK": "0.004 0.002 0.001", "HSE06": "0.004 0.002 0.001"}, "isotropic_coupling_MHz": {"r²SCAN": 120, "LAK": 100, "HSE06": 99}, "principal_values_MHz": {"r²SCAN": [117, 117, 124], "LAK": [98, 98, 105], "HSE06": [97, 97, 104]}}], "ESR_pattern's_standard_deviation_mT": {"whole": {"r²SCAN": 59.9, "LAK": 61.8, "HSE06": 62.7}, "without_the_nucleus_that_adds_most": {"r²SCAN": 18.6, "LAK": 15.6, "HSE06": 15.6}}, "run_times": ["r²SCAN single point with spin, and hyperfine couplings, in VASP (167 atoms): 2,248 s on 16 vCPUs (AMD EPYC).", "LAK single point with spin, and hyperfine couplings, in VASP (167 atoms): 2,638 s on 16 vCPUs (AMD EPYC).", "HSE06 single point with spin, and hyperfine couplings, in VASP (167 atoms): 3,810 s on 32 vCPUs (AMD EPYC)."]}